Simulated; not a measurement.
{"formula": "Ag2InAlO4", "space_group": "P-3m1", "property": "doping limits", "method": {"name": "r²SCAN supercells of the charged native defects, at one k-point, corrected for their size, and set against HSE06's band edges", "program": "VASP 6.6.1, with our DFT code for the band edges and the permittivity, and pydefect 0.10.1 for the correction", "known_error": "Where two crystals' limits differed by 0.75 eV or more, the one with the lower value had reached the higher measured carrier density in 26 of 26 p-type pairs, mostly against three oxides, and 36 of 47 n-type ones, and in wide gaps the limits can be too hopeful by 0.7 eV or more."}, "notes": ["The limits are from vacancies of Ag, In, Al and O; interstitial Ag, In, Al and O; the antisites O on Ag, O on Al, O on In, Ag on O, Al on O, Al on Ag, In on O, In on Ag, Ag on Al, Ag on In and In on Al. Net charges are in brackets, with any spin. With its electrons paired, each is taken at its usual charges, or, if it has none, at growing charges of both signs, up to one that is too great for it, and beyond 4 only as far as its ions' full charges lead. Unpaired electrons are tried where one of those states has a level for them. A listed state needn't be the defect's stable one anywhere in the gap, and at a high charge may include carriers that the host traps beside it. The supercell has 96 atoms, and its images lie 10.6 Å apart. There, at one mean-value k-point, away from Γ, VASP relaxed 121 defect structures with PBEsol, and then, with r²SCAN, each defect's best at each charge that it held. A relaxation stops, often at its first step in the second functional, once it is predicted to gain under 4 meV more in the first or 8 meV in the second, and that gain is counted. One that runs out of steps may have up to 50 meV left. The size correction (after Kumagai and Oba) uses a static permittivity of 7.8 to 10.8 by axis.", "A limit is the Fermi level at which the first of these native defects costs nothing, and says nothing of whether a dopant dissolves or is shallow.", "The remaining notes are on the crystal's structure and ground state.", "r²SCAN puts Cu's and Ag's filled d levels too high, so such a compound's gap is typically 0.8 to 1.5 eV too narrow, and can close."], "caution": "Some of these results are doubtful; see the notes after them.", "values": {"host_band_gap_eV": 2.04, "p_type_limit_above_valence_band_eV": -0.53, "n_type_limit_below_conduction_band_eV": 0.31, "growth_for_these_limits": "the one that needs the least gas", "are_only_lower_bounds": true}, "structure": {"cell": {"a": 3.071, "c": 12.557}, "sites": [["Ag", "2d", "1/3", "2/3", 0.2604], ["In", "1a", 0, 0, 0], ["Al", "1b", 0, 0, 0.5], ["O", "2d", "1/3", "2/3", 0.094], ["O", "2d", "1/3", "2/3", 0.4279]], "relaxed_in": "r²SCAN", "starting_structure": "a calculated one from the Open Quantum Materials Database"}, "ground_state": {"method": "r²SCAN", "program": "our DFT code", "energy_above_hull_meV_per_atom": 96, "magnetic_order": "none"}, "notes_on_the_results": {"notes": ["Aligned by the mean electrostatic potential, HSE06's valence-band top lies 0.69 eV below r²SCAN's, and its conduction-band bottom 0.20 eV above r²SCAN's, whose gap is 1.15 eV with the supercell's settings. The chemical potentials are bounded by the crystal's competing phases, calculated in our DFT code with r²SCAN at 0 K, and by O₂ at 1000 K and 1 bar, with free energies from CODATA and the NIST-JANAF tables. Any lower form of its own formula is ignored. These energies put the crystal 96 meV per atom above its competing phases of other formulas, so it is taken as level with them, which narrows the chemical potentials' range or fixes them. No growth is in equilibrium with so unstable a crystal. Its own atoms' chemical potentials are on average 0.10 eV higher than those that are used, and one element's may be many times that, which could shift a limit either way.", "p-type limit: −0.53 eV, counted from the valence-band top into the gap, and so inside the band. Only with the Fermi level there would In on Ag (2+) cost nothing. This is with chemical potentials, counted from the elements at 0 K, of 0.00 eV for Ag, −3.59 eV for In, −7.35 eV for Al and −0.69 eV for O, in equilibrium with elemental Ag, solid AgAlO₂ from the Materials Project, solid AgInO₂ from the Materials Project and solid In₂O₃ from the Materials Project. By these energies the crystal can't form from O₂ at 1000 K and 1 bar (−1.10 eV for O), so the growth that needs the least of that gas is taken, whether or not it is the best. For p-type doping it is usually the worst.", "In that growth, with the Fermi level at the valence-band top, the formation energies, in the order in which the donors would pin it, are 1.06 eV for In on Ag (2+), 1.11 eV for the O vacancy (2+), 2.38 eV for Ag on O (3+), 3.21 eV for interstitial In (3+), 3.70 eV for interstitial Al (3+), 2.89 eV for Ag on O (2+, spin 1/2), 1.50 eV for interstitial Ag (+), 4.80 eV for In on O (3+), 3.20 eV for Al on Ag (2+), 3.56 eV for interstitial In (2+, spin 1/2), 2.01 eV for In on Ag (+, spin 1/2), 2.18 eV for the O vacancy (+, spin 1/2), 6.79 eV for Al on O (3+), 4.75 eV for interstitial Al (2+, spin 1/2), 5.74 eV for In on O (2+, spin 1/2), 3.02 eV for Ag on O (+), 6.47 eV for Al on O (2+, spin 1/2), 4.41 eV for interstitial In (+), 4.55 eV for Al on Ag (+, spin 1/2), 6.01 eV for O on In (+), 6.24 eV for O on Al (+), 7.09 eV for In on O (+) and 7.69 eV for Al on O (+). Where a defect costs more at a greater charge, by these energies it never takes that charge with the Fermi level in the gap. For a lower form of In on O (3+) there is only a rough estimate from PBEsol, by which it would pin the Fermi level later. In on Ag (2+) has 2 O at 2.02 Å, where Ag had 2 O at 2.10 Å.", "n-type limit: 0.31 eV, counted from the conduction-band bottom into the gap. With the Fermi level there, Ag on Al (−, spin 1/2) costs nothing. This is in the same growth.", "In that growth, with the Fermi level at the conduction-band bottom, the formation energies, in the order in which the acceptors would pin it, are −0.31 eV for Ag on Al (−, spin 1/2), 0.04 eV for Ag on Al (2−), 0.97 eV for the Al vacancy (3−), 1.01 eV for the In vacancy (3−), 0.40 eV for the Ag vacancy (−), 0.83 eV for Ag on In (2−), 0.50 eV for Ag on In (−, spin 1/2), 2.08 eV for the Al vacancy (2−, spin 1/2), 2.16 eV for the In vacancy (2−, spin 1/2), 3.25 eV for O on Al (3−), 3.88 eV for O on In (3−), 3.22 eV for O on Al (2−, spin 1/2), 3.82 eV for O on In (2−, spin 1/2), 2.35 eV for O on Ag (−), 2.59 eV for interstitial O (−, spin 1/2), 3.70 eV for O on Al (−) and 3.82 eV for O on In (−). Where a defect costs more at a greater charge, by these energies it never takes that charge with the Fermi level in the gap. Ag on Al (−, spin 1/2) has 6 O at 2.20 to 2.40 Å, where Al had 6 O at 1.99 Å.", "O on Ag (+), O on Al (3+), O on Al (2+), O on In (3+), O on In (2+), Al on O (5+), Al on O (4+), In on O (5+) and In on O (4+) are left out, since each doesn't hold that charge here, and takes electrons from the valence band or from distant atoms. Interstitial O (2−), O on Ag (3−), O on Ag (2−), O on Al (5−), O on Al (4−), O on In (5−), O on In (4−), Ag on O (−), Al on O (−), In on O (−), In on Al (2−) and In on Al (−) are left out, since each doesn't hold that charge here, and gives electrons to the conduction band or to distant atoms. Whether a defect holds a charge was tested only in PBEsol or r²SCAN, so a state that is left out might be held with the Fermi level between r²SCAN's band edge and HSE06's. The p-type limit lies beyond r²SCAN's own band edge, so such a state could pin the Fermi level sooner. A hole or an electron in a wide orbital that is made of a band's own states is taken to move with that band's edge from r²SCAN to HSE06. The formation energies above include that change, which is 1.37 eV for O on Al (+), 1.37 eV for O on In (+), 0.69 eV for the Al vacancy (2−, spin 1/2) and 0.69 eV for the In vacancy (2−, spin 1/2).", "A separate study of Ag on In found a state at a charge of +2 that isn't counted here. In the same growth it would put the p-type limit at 0.10 eV, so the one that is given may be too hopeful."]}, "run_times": {"this_property": ["Our DFT code, r²SCAN single point (8 atoms, 144 k-points): 8 s on 4 vCPUs (Intel Xeon).", "Our DFT code, HSE06 single point with band energies (8 atoms, 225 k-points, bands at 2 k-points): 27 s on 16 vCPUs (AMD EPYC).", "Our DFT code, r²SCAN single point with band energies (8 atoms, 225 k-points, bands at 4 k-points): 9 s on 4 vCPUs (Intel Xeon).", "Our DFT code, r²SCAN DFPT Γ-point phonons, permittivity and Born charges with their ground state (8 atoms, 225 k-points, further k-points of its own for the field's response): 31 s on 16 vCPUs (AMD EPYC).", "pydefect, finite-size charge corrections, 162 runs: 2 to 4 s each on 4 vCPUs, summing to 7.5 min.", "Its runs, timed or not, include those on the perfect crystal, and any on an element, but not those behind its hull of competing phases."]}}